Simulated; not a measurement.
{"formula": "ReTe2", "space_group": "P-1", "property": "infrared spectrum", "method": {"name": "r²SCAN+rVV10, from the harmonic vibrations at Γ and the Born charges, with the response to a field in r²SCAN", "program": "dft", "known_error": "In our tests of r²SCAN on 200 measured infrared and Raman lines of 41 crystals, half of the frequencies were within 1.6% and nine in ten within 7%, soft ones worst, but no intensity was compared with a measurement."}, "notes": ["By symmetry, the optical modes are 18Ag, seen in Raman spectra alone; and 15Au, seen in infrared spectra alone.", "Only a few kinds of bond are examined in naming a mode's motion, so it may also stretch others.", "The lines are at their harmonic, transverse frequencies. Stability away from Γ wasn't calculated. Intensities are areas, averaged over directions and for a mole of the formula as it's written. A relative one has the largest as 100, and is null where symmetry forbids the line. Only the main shares of the kinetic energy are given.", "The values leave out spin–orbit coupling.", "The remaining notes are on the crystal's structure and ground state.", "Without spin–orbit coupling, a narrow gap in r²SCAN+rVV10 of a compound of Sb, Te, Hg or Tl can be too wide as well as too narrow."], "structure": {"cell": {"a": 7.047, "b": 7.173, "c": 7.476, "alpha": 71.29, "beta": 76.75, "gamma": 60.98}, "sites": [["Re", "2i", 0.0109, 0.2981, 0.0035], ["Re", "2i", 0.4241, 0.3204, 0.0112], ["Te", "2i", 0.1128, 0.359, 0.2929], ["Te", "2i", 0.1659, 0.85, 0.185], ["Te", "2i", 0.3411, 0.6799, 0.7449], ["Te", "2i", 0.3784, 0.1228, 0.7865]], "relaxed_in": "r²SCAN+rVV10", "starting_structure": "a calculated one from the Materials Project"}, "values": {"infrared_active_lines": 15, "strongest_line_cm-1": 181, "its_intensity_km_per_mol": 94.1, "total_intensity_km_per_mol": 235, "highest_polar_longitudinal_frequency_cm-1": 251, "lines": [{"frequency_cm-1": 89, "symmetry": "Ag", "relative_intensity": null, "raman_active": true, "kinetic_energy": "Te 77%, Re 23%"}, {"frequency_cm-1": 91, "symmetry": "Ag", "relative_intensity": null, "raman_active": true, "kinetic_energy": "Te 68%, Re 32%"}, {"frequency_cm-1": 92, "symmetry": "Au", "relative_intensity": 0, "raman_active": false, "kinetic_energy": "Te 77%, Re 23%"}, {"frequency_cm-1": 95, "symmetry": "Ag", "relative_intensity": null, "raman_active": true, "kinetic_energy": "Te 73%, Re 27%"}, {"frequency_cm-1": 99, "symmetry": "Ag", "relative_intensity": null, "raman_active": true, "kinetic_energy": "Te 73%, Re 27%"}, {"frequency_cm-1": 101, "symmetry": "Au", "relative_intensity": 2, "raman_active": false, "kinetic_energy": "Te 67%, Re 33%"}, {"frequency_cm-1": 120, "symmetry": "Au", "relative_intensity": 8, "raman_active": false, "kinetic_energy": "Te 94%"}, {"frequency_cm-1": 123, "symmetry": "Ag", "relative_intensity": null, "raman_active": true, "kinetic_energy": "Te 86%"}, {"frequency_cm-1": 127, "symmetry": "Au", "relative_intensity": 21, "raman_active": false, "kinetic_energy": "Te 83%, Re 17%"}, {"frequency_cm-1": 129, "symmetry": "Ag", "relative_intensity": null, "raman_active": true, "kinetic_energy": "Te 88%"}, {"frequency_cm-1": 131, "symmetry": "Ag", "relative_intensity": null, "raman_active": true, "kinetic_energy": "Te 90%"}, {"frequency_cm-1": 133, "symmetry": "Au", "relative_intensity": 1, "raman_active": false, "kinetic_energy": "Te 90%"}, {"frequency_cm-1": 136, "symmetry": "Ag", "relative_intensity": null, "raman_active": true, "kinetic_energy": "Te 79%, Re 21%"}, {"frequency_cm-1": 137, "symmetry": "Au", "relative_intensity": 12, "raman_active": false, "kinetic_energy": "Te 89%"}, {"frequency_cm-1": 143, "symmetry": "Ag", "relative_intensity": null, "raman_active": true, "kinetic_energy": "Te 75%, Re 25%"}, {"frequency_cm-1": 145, "symmetry": "Au", "relative_intensity": 5, "raman_active": false, "kinetic_energy": "Te 89%"}, {"frequency_cm-1": 147, "symmetry": "Ag", "relative_intensity": null, "raman_active": true, "kinetic_energy": "Te 88%"}, {"frequency_cm-1": 157, "symmetry": "Au", "relative_intensity": 4, "raman_active": false, "kinetic_energy": "Te 80%, Re 20%"}, {"frequency_cm-1": 163, "symmetry": "Ag", "relative_intensity": null, "raman_active": true, "kinetic_energy": "Te 85%"}, {"frequency_cm-1": 167, "symmetry": "Au", "relative_intensity": 12, "raman_active": false, "kinetic_energy": "Te 85%, Re 15%"}, {"frequency_cm-1": 175, "symmetry": "Ag", "relative_intensity": null, "raman_active": true, "kinetic_energy": "Te 71%, Re 29%"}, {"frequency_cm-1": 181, "symmetry": "Au", "relative_intensity": 100, "raman_active": false, "kinetic_energy": "Re 60%, Te 40%", "motion": "stretches Re–Te"}, {"frequency_cm-1": 183, "symmetry": "Ag", "relative_intensity": null, "raman_active": true, "kinetic_energy": "Te 51%, Re 49%", "motion": "stretches Re–Te"}, {"frequency_cm-1": 188, "symmetry": "Au", "relative_intensity": 18, "raman_active": false, "kinetic_energy": "Re 50%, Te 50%", "motion": "stretches Re–Te"}, {"frequency_cm-1": 194, "symmetry": "Ag", "relative_intensity": null, "raman_active": true, "kinetic_energy": "Re 55%, Te 45%", "motion": "stretches Re–Te"}, {"frequency_cm-1": 203, "symmetry": "Au", "relative_intensity": 46, "raman_active": false, "kinetic_energy": "Te 55%, Re 45%", "motion": "stretches Re–Te"}, {"frequency_cm-1": 209, "symmetry": "Ag", "relative_intensity": null, "raman_active": true, "kinetic_energy": "Re 61%, Te 39%", "motion": "stretches Re–Te"}, {"frequency_cm-1": 210, "symmetry": "Au", "relative_intensity": 8, "raman_active": false, "kinetic_energy": "Re 61%, Te 39%", "motion": "stretches Re–Te"}, {"frequency_cm-1": 219, "symmetry": "Ag", "relative_intensity": null, "raman_active": true, "kinetic_energy": "Re 66%, Te 34%", "motion": "stretches Re–Te"}, {"frequency_cm-1": 236, "symmetry": "Ag", "relative_intensity": null, "raman_active": true, "kinetic_energy": "Re 65%, Te 35%", "motion": "stretches Re–Te"}, {"frequency_cm-1": 237, "symmetry": "Au", "relative_intensity": 0, "raman_active": false, "kinetic_energy": "Re 60%, Te 40%", "motion": "stretches Re–Te"}, {"frequency_cm-1": 243, "symmetry": "Ag", "relative_intensity": null, "raman_active": true, "kinetic_energy": "Re 59%, Te 41%", "motion": "stretches Re–Te"}, {"frequency_cm-1": 249, "symmetry": "Au", "relative_intensity": 12, "raman_active": false, "kinetic_energy": "Re 50%, Te 50%", "motion": "stretches Re–Te"}]}, "ground_state": {"method": "r²SCAN+rVV10", "program": "dft", "energy_above_hull_meV_per_atom": 60, "magnetic_order": "none"}, "notes_on_the_results": {"notes": ["The Born charges, as means over directions and each element's atoms, are −2.57 for Re and 1.28 for Te. A line's dipole needn't follow from the mean Born charges, since their principal values run from −4.47 to −1.07 for Re and from 0.34 to 2.46 for Te."]}, "run_times": {"this_property": ["r²SCAN+rVV10 finite-difference Γ-point phonons with their ground state (12 atoms, 100 k-points): 4.9 min on 16 vCPUs (AMD EPYC).", "r²SCAN DFPT permittivity and Born charges with their ground state (12 atoms, 100 k-points, further k-points of its own for the field's response): 7 s on one H100 GPU.", "Together these used 79 vCPU-minutes and 7 s of an H100."]}}